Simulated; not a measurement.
{"formula": "Ca2EuAsCl3", "space_group": "P4/mmm", "property": "optical response and colour of a metal", "method": {"name": "r²SCAN+rVV10", "program": "dft", "known_error": "In our tests on 21 metals, its reflectance near 633 nm missed the measured one by 4 percentage points in the median, but by 19 to 28 in copper, TiN and AuAl₂, and in an earlier test by 38 in VN."}, "notes": ["The spectrum is that of independent particles, without local fields or spin–orbit coupling. The free electrons' damping isn't calculated, but taken as 0.1 eV. The transitions between bands are smeared by 0.1 eV, and their lifetimes, which would smooth peaks and dips, are left out.", "A reflectance is a flat surface's at normal incidence, and the colour is that of its mirror reflection in daylight. They and ε are means over polarisations. The film is free-standing and has that mean ε, and the sunlight is AM1.5G. The sphere is far smaller than the wavelength, and a value for a range is a mean over photon energy.", "These are the figures of the magnetic order that is given, and can change much with that order. The plasma energy and colour can be far off if the moments are false. r²SCAN+rVV10 misplaces the f levels of Eu, so the transitions from or to them are unreliable.", "The remaining notes are on the crystal's structure and ground state.", "r²SCAN can make the volume of a compound of divalent Eu 5% too small."], "caution": "Some of these results are doubtful; see the notes after them.", "values": {"unscreened_plasma_energy_of_free_electrons_eV": null, "polarisation_of_plasmon_and_onset": "none, as they are those of the mean ε", "lowest_plasmon_eV": null, "interband_onset_eV": null, "reflectance_percent": {"450 nm": 17, "550 nm": 18, "633 nm": 16, "650 nm": 16}, "permittivity_at_633_nm": {"ε1": 5.4, "ε2": 1.1}, "interband_ε2": {"0.5 eV": 4.0, "0.75 eV": 2.0, "1 eV": 1.3, "1.25 eV": 0.91, "1.5 eV": 0.72, "2 eV": 1.2, "3 eV": 2.6, "5 eV": 3.2}, "colour_CIELAB": {"L*": 49, "a*": -2, "b*": 0, "C*": 2}, "sunlight_absorbed_by_an_opaque_piece_percent": 84, "daylight_through_a_10_nm_film_percent": 79, "width_of_hyperbolic_range_eV": 0.0, "absorption_of_a_small_sphere_in_water_um2_per_um3": {"400 to 700 nm": 6.5, "700 to 1350 nm": 2.0}, "mean_interband_ε2_from_800_to_2500_nm": 1.6}, "structure": {"cell": {"a": 5.759, "c": 5.87}, "sites": [["Ca", "2e", 0, 0.5, 0.5], ["Eu", "1a", 0, 0, 0], ["As", "1b", 0, 0, 0.5], ["Cl", "1d", 0.5, 0.5, 0.5], ["Cl", "2f", 0, 0.5, 0]], "relaxed_in": "r²SCAN+rVV10", "starting_structure": "a calculated one from the Open Quantum Materials Database"}, "ground_state": {"method": "r²SCAN+rVV10", "program": "dft", "energy_above_hull_meV_per_atom": 22, "magnetic_order": "ferromagnetic", "kind_of_order_is_decided_in_this_method": false}, "notes_on_the_results": {"notes": ["In this method it is a semimetal, whose few free carriers depend on how the Fermi level is smeared. Their plasma energy comes out under 0.1 eV, which is too rough to count as a value, and the plasmon gets none either.", "Up to 8 eV, the mean ε₂ of the transitions between bands has local peaks of 3.2 at 5.1 eV and 4.3 at 7.5 eV. It is already over 1 at 0.3 eV, the lowest energy that is looked at, so no onset is given. But it falls under 1 higher up. Counting only energies below 5 eV, it stays there longest from 1.18 eV, and that stretch ends at 1.87 eV.", "The absorption of a small sphere of it in water has no strong, clear peak between 0.5 and 5 eV, but rises to 27 μm² per μm³ by 5 eV. The sphere's plasmon needs ε₁ near −3.5 and a small ε₂.", "The remaining notes are on the crystal's structure and ground state.", "The magnetic order is undecided, since the lowest states are too close to rank with confidence.", "The gap depends on the order: in r²SCAN+rVV10 and on the same k-points, another state, with opposed spins and no net moment, has a gap of 0.25 eV.", "r²SCAN puts europium's filled 4f states too high, which often closes a gap, and then makes its magnetic order unreliable. In that functional the crystal's electrons nearly fill whole bands, so the real one may well be a semiconductor.", "r²SCAN+rVV10 can choose the wrong magnetic order in a metal."]}, "run_times": {"this_property": ["r²SCAN+rVV10 single point with independent-particle optics (7 atoms, 432 k-points, 116 bands, k·p interpolation between the k-points, spin-polarised): 69 s on 16 vCPUs (Intel Xeon)."]}}